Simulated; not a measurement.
{"formula": "Zr5Ru19P12", "space_group": "P-62m", "property": "Bader charges", "method": {"name": "r²SCAN, with Bader's analysis of the density", "program": "our DFT code", "known_error": "In our tests on over 100 crystals, our DFT code's and VASP's mean charges of an element differed by 0.01 e in the median, and by about 0.3 e at most, in perchlorates, where our DFT code's match a calculation with all the electrons."}, "notes": ["Sites are numbered by element in the order of the structure's list, and are given only where an element's atoms differ by 0.05 e or more.", "A Bader charge is not an oxidation state: in a salt it's usually smaller, and in an alloy it also counts how the atoms share the space.", "Our own script averages the atoms' charges, and gives any maximum of the density on a bond between two like atoms of a non-metal or metalloid to those atoms.", "Electrons between the atoms, as in an electride, count as an atom's unless the density has a maximum there."], "values": {"mean_charges_e": {"Zr": 1.77, "Ru": -0.21, "P": -0.4}, "charges_of_unlike_sites_e": {"Ru1": -0.88, "Ru2": 0.13, "Ru3": -0.21, "Ru4": -0.27, "Ru5": -0.22, "P1": -0.4, "P2": -0.47, "P3": -0.36}, "mean_basin_volumes_Å3": {"Zr": 13.7, "Ru": 15.1, "P": 13.2}}, "structure": {"cell": {"a": 12.334, "c": 3.891}, "sites": [["Zr", "2c", "1/3", "2/3", 0], ["Zr", "3g", 0.1897, 0, 0.5], ["Ru", "1a", 0, 0, 0], ["Ru", "3f", 0.5556, 0, 0], ["Ru", "3g", 0.7209, 0, 0.5], ["Ru", "6j", 0.1843, 0.8101, 0], ["Ru", "6k", 0.1281, 0.4942, 0.5], ["P", "3f", 0.3707, 0, 0], ["P", "3f", 0.8194, 0, 0], ["P", "6k", 0.1728, 0.6938, 0.5]], "relaxed_in": "r²SCAN", "starting_structure": "a calculated one from the Materials Cloud three-dimensional crystals database, as copied in the data set Massive Atomic Diversity"}, "ground_state": {"method": "r²SCAN", "program": "our DFT code", "energy_above_hull_meV_per_atom": 0, "magnetic_order": "none"}, "run_times": {"this_property": ["Our DFT code, r²SCAN single point with Bader charges (36 atoms, 208 k-points): 71 s on 16 vCPUs (AMD EPYC)."]}}